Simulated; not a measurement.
{"material": "amorphous In₃₇Hf₂₅Ga₂₀Zn₁₈ oxide", "nominal_atomic_percent": {"Ga": 7.89, "Hf": 9.86, "In": 14.6, "O": 60.55, "Zn": 7.1}, "how_its_cells_were_made": "The learned potential PET-MAD-S 1.6 cooled 6 melts of about 99 atoms (starting temperature 3900 to 4500 K) at 85 to 98 K/ps, with its pressure corrected to DFT's, to 45% of their starting temperature, and then to 300 K in a few ps. VASP, in r²SCAN+rVV10 without spin, then relaxed each glass's atoms and volume at 0 K. Springs kept the hot anions from pairing. So fast a quench leaves more disorder than a real glass has, and the composition may really crystallise or unmix.", "cell": "Number 4 of 6. One cell's values scatter about the glass's.", "atoms_in_the_cell": {"Ga": 8, "Hf": 10, "In": 14, "O": 60, "Zn": 7}, "structure": {"method": "A learned potential's quench, last relaxed in r²SCAN+rVV10 by our DFT code.", "cubic_cell_side_angstrom": 10.806, "positions_angstrom": {"Ga": [[5.45, 8.81, 6.35], [2.95, 7.51, 1.67], [9.86, 0.81, 3.6], [6.95, 0.5, 1.33], [7.33, 9.69, 4.01], [4.58, 2.99, 7.69], [3.43, 9.92, 10.43], [8.85, 8.75, 1.77]], "Hf": [[7.39, 3.59, 2.49], [7.33, 4.75, 5.68], [1.96, 5.29, 3.84], [5.64, 7.06, 3.32], [10.62, 6.58, 6.09], [2.78, 8.47, 4.82], [8.4, 6.03, 10.5], [9.3, 10.57, 9.83], [2.05, 2.2, 2.26], [1.6, 1.78, 9.37]], "In": [[1.88, 2.85, 6.23], [1.85, 4.89, 0.64], [9.87, 2.81, 0.33], [4.29, 10.34, 2.74], [4.42, 5.92, 6.49], [0.1, 10.37, 6.58], [4.4, 2.98, 4.42], [1.09, 10.02, 1.41], [8.16, 8.1, 7.4], [4.85, 6.94, 9.38], [10.03, 3.38, 4.89], [0.38, 7.91, 9.6], [5.96, 10.77, 8.9], [1.51, 5.08, 8.43]], "O": [[7.24, 8.25, 2.82], [3.87, 1.99, 6.25], [2.03, 10.01, 5.8], [2.68, 2.74, 0.2], [0.83, 6.96, 7.75], [6.57, 6.76, 10.59], [9.05, 10.01, 3.21], [3.05, 0.32, 9.1], [0.6, 5.88, 10.17], [10.23, 9.27, 0.52], [8.79, 4.49, 1.17], [0.51, 4.46, 6.62], [1.35, 3.09, 4.18], [5.69, 4.24, 6.94], [2.31, 9.01, 2.84], [9.18, 7.0, 1.38], [9.98, 8.51, 6.17], [5.04, 10.42, 7.13], [8.15, 4.39, 9.38], [7.19, 9.17, 5.72], [0.65, 0.79, 2.68], [1.49, 6.34, 2.12], [0.59, 3.52, 1.61], [6.35, 0.16, 3.03], [5.49, 0.42, 0.21], [5.54, 2.13, 9.01], [9.11, 7.41, 9.25], [3.57, 5.74, 8.39], [10.71, 5.36, 4.22], [4.79, 9.04, 4.39], [6.0, 6.32, 5.11], [0.21, 3.34, 9.29], [3.26, 4.56, 5.35], [7.85, 9.96, 8.57], [3.21, 4.03, 2.57], [6.35, 3.31, 4.25], [10.19, 1.08, 5.36], [1.17, 1.28, 7.44], [7.77, 9.81, 0.55], [2.97, 0.21, 1.11], [8.77, 1.68, 9.43], [3.65, 6.12, 0.43], [2.78, 3.26, 8.28], [3.62, 1.42, 3.34], [8.61, 3.38, 6.43], [7.97, 1.97, 1.08], [5.83, 3.3, 0.91], [0.26, 0.95, 10.69], [10.71, 9.83, 8.65], [3.8, 7.88, 6.44], [8.63, 6.17, 6.43], [4.89, 9.0, 9.8], [8.27, 4.85, 3.9], [6.11, 7.51, 7.66], [9.03, 2.43, 3.3], [2.14, 8.59, 0.04], [1.56, 6.95, 5.05], [3.62, 6.7, 3.49], [6.21, 5.45, 2.38], [4.7, 8.42, 1.73]], "Zn": [[3.21, 0.16, 7.03], [4.71, 4.8, 1.38], [4.51, 2.11, 0.04], [9.33, 3.27, 8.18], [9.63, 5.69, 2.67], [7.08, 2.92, 10.06], [6.21, 8.56, 0.5]]}}, "density": {"method": "The volume that VASP's r²SCAN+rVV10 gave after the learned potential's quench.", "known_error": "It was 4% from the measured density (root mean square) in 45 oxide glasses and dense films.", "g_per_cm3": 7.06}, "thermal_conductivity": {"method": "Calculated by the harmonic theory of Allen and Feldman, in r²SCAN+rVV10 without spin, by our plane-wave PAW DFT code. That relaxed the cell's atoms again at its volume, to 0.003 eV/Å, and found its force constants by perturbation theory, at 500 eV and Γ. They were interpolated to 4×4×4 wavevectors, with the long-ranged forces of the Born charges. A mode's diffusivity sums its couplings to the others by the heat flux, and we gave that sum's delta function a Gaussian's standard deviation of 1 meV, which is four spacings of the lower half of the modes. The modes have Bose–Einstein statistics, and the structure is frozen at every temperature. Anharmonicity, the long free paths of sound waves, any electrons' heat and a film's interfaces are left out.", "known_error": "It usually reads low, and it failed its check on films. For about 55 bulk oxide glasses at room temperature, it gave a median 0.8 of the measured value, and 0.65 to 1.1 for eight in ten. About a quarter of those were measured as diffusivities, which we multiplied by our own heat capacities. For 19 oxide and nitride films the median was 0.8 too, but that range was 0.5 to 1.6, and it predicted the changes between one laboratory's films no better than assuming none. In–Zn and In–Ga–Zn oxides read 0.45 to 0.75, and no oxide of Hf or Zr could be checked. Other temperatures are nearly unchecked, and the cold values can be much lower still, as Si₃N₄'s was at 100 K.", "at_300_k_w_per_m_k": 0.774, "along_x_y_and_z_at_300_k_w_per_m_k": [0.811, 0.775, 0.734], "by_temperature_w_per_m_k": {"100 K": 0.422, "150 K": 0.558, "200 K": 0.656, "250 K": 0.725, "300 K": 0.774, "400 K": 0.833, "500 K": 0.866, "600 K": 0.885}}, "dielectric_response": {"method": "Perturbation theory in r²SCAN+rVV10 by our DFT code, on a shifted 2×2×2 mesh, with the ions' part from the harmonic modes at Γ. One soft mode can dominate that part in a cell.", "known_error": "These weren't themselves checked against measurements. In 356 oxide cells both constants were a median 2% above those of a method in VASP, whose static constant erred by about 25% against measured oxides. That one was 1.6 to 1.8 times too high for five of nine films with much La or Zr, and only 0.4 to 0.6 of the four highest measured constants, those of Nb₂O₅, SrTa₂O₆, LaLuO₃ and a bismuth borate.", "electronic_dielectric_constant": 4.09, "static_dielectric_constant": 14.3, "mean_born_charges_e": {"Ga": 2.97, "Hf": 4.83, "In": 3.32, "O": -2.23, "Zn": 2.18}}, "run_times": ["r²SCAN+rVV10 relaxation, perturbation theory with a field and Allen–Feldman sums in our DFT code (99 atoms): 639 s on 16 vCPUs (AMD EPYC)."]}